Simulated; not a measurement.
{"property": "capture of carriers at a defect's level", "host": "monoclinic HfO₂", "formula": "HfO2", "space_group": "P2_1/c", "defect": "C on a site of O next to an interstitial F", "symbol": "C_O–F_i", "level": "(-1/-2)", "lies_on": "site 1 of O's 2 kinds (4 Hf at a mean 2.20 Å in the crystal)", "method": "Every value is calculated by DFT, and not measured, in our plane-wave PAW DFT code. Each is under its method's name: the screened hybrid HSE06; DD-r²SCAN, which is r²SCAN with a share of 1/ε∞ = 0.22 of unscreened exact exchange; the middle-range hybrid HISS; or plain r²SCAN, whose gap is too narrow. The cell has 144 sites, on r²SCAN's lattice, with one mean-value k-point and smooth cutoffs centred on 510 eV (HSE06 and HISS) and 570 eV (DD-r²SCAN and r²SCAN). Each charge's start came from a search of many sites, shapes and spins in r²SCAN and HSE06, on an earlier build. HSE06 relaxed those starts. To find two states that a downhill path joins, one charge's structure is then given the other charge and relaxed. Each method relaxed both states at those spins, and followed each along the line through the minima, with closed shells kept unpolarised. Lower electronic states were searched for at both minima's structures, and not at the other points. The points take a looser SCF tolerance than the default, which moved a test's energy by under 0.2 meV. Where the carrier leaves its orbital on the defect, the difference of the two curves is extended as a straight line. Levels have Kumagai and Oba's correction (Phys. Rev. B 89, 195205), and count from that method's own band edges. The ions beyond the cell are added, as a second vibration that a point charge displaces, to the relaxation energies, Huang–Rhys factors, light, barriers and cross-sections. Cross-sections follow Alkauskas, Yan and Van de Walle (Phys. Rev. B 90, 075202), on each method's anharmonic curves. All take HSE06's electron–phonon coupling with the bands within 26 meV of the edge, uncorrected for the cell's charge, and a point charge's Sommerfeld factor at HSE06's harmonic mean mass. That analysis is by our own code. There is no spin–orbit coupling, dispersion term, vibrational entropy or narrowing of the gap by vibrations.", "lab_check": {"result": "This kind missed most of the marks that were set before it was compared with measurements. Only its levels passed. The figures are HSE06's, mostly for Si, Ge and GaN, and no gate oxide or silicon nitride was checked.", "levels": "Passed in HSE06 and DD-r²SCAN, and missed in the other two. 55 of 57 were found, and missed by 0.13 eV on average (10% of the gap), and by up to 0.67. DD-r²SCAN's missed by 0.13, HISS's by 0.18 and r²SCAN's by 0.28. Differences within a host missed by 0.14 eV, which is 90% of their mean size, though those over 0.2 eV had the right sign in 93% of pairs. The only three in oxides (Ga₂O₃ and ZnO) were all about 0.4 eV too shallow (34 to 71% of their depth). HSE06's gaps of GaN and AlN are 8% too narrow, and the other hybrids' 5 to 16% too wide. Oxides' gaps may be further off.", "relaxation_energies": "Missed. 20 were too large by 0.17 eV on average (53% of the measured mean), as an offset and not a factor, and the other hybrids' were larger still. In GaN about 0.07 eV of that comes from how the measured ones are defined. Changes within a host were good to 28%, and those over 0.1 eV had the right sign in 96% of pairs. Ten phonon energies were 37% too low, largely as they leave out the ions beyond the cell.", "light": "Missed. All 16 energies were too low, by 0.45 eV on average (17%; DD-r²SCAN's missed by 12% and HISS's by 11%) and by up to 1.3 in ZnO, though changes over 0.2 eV within a host all had the right sign. Ten widths in GaN were within 11% on average, but their order was unreliable.", "cross_sections": "Missed badly. 30 of 44 got a value. The 16 that release under three times their relaxation energy were off by a median factor of 10, and by up to 10⁵. The other 14 were off by a median factor of about 6,000, and by up to 10¹⁰ or more, nearly all too low, as were all 7 at attractive centres.", "barriers": "Missed. The cross-sections' own had a value for only 11, which missed by 0.02 eV on average, or as much as their size. Of the 16 classical barriers on the curves, 8 were under 0.1 eV, and the rest were 0.12 to 2.3 eV. So a high barrier or a small cross-section here doesn't show that the real capture is slow."}, "known_error": "A random sample, of 69 levels of 25 defects, was repeated in HSE06 in a cell about twice as large, at one k-point. In gaps over 2 eV the levels moved by 0.3% of the gap on average, the relaxation energies by 1.5% of their mean and the barriers by 5% of theirs. In narrower gaps those were 1.3%, 7% and 27%, the last mostly in a few cases. Cross-sections typically moved under twofold, but at worst by over 10⁵ (in Ge). By the later, fuller set of those repeats, about one in nine distances between the minima, and one in seven Huang–Rhys factors, moved by 10% or more. Searching 26 crossings in all coordinates changed their barriers by about 20% of their mean, and lowered 5 by over 0.1 eV. In a small cell, VASP's HSE06 repeated 172 sums of the two relaxation energies to 0.3% of their mean in the wider gaps, and to 0.5% in the narrower. In one more it ended in another electronic state, and was 55% higher. A barrier that rests on an extended curve is rough. Searching 61 defects again, with three times the random moves, found a lower state at 7 of their 183 stable charges (4%).", "definitions": "Q is the mass-weighted distance along the straight line from the higher charge's minimum (x = 0) to the lower's (x = 1). A charge's relaxation energy is its energy at the other's structure above its own minimum. Its phonon energy is from the cell's curvature along Q about that minimum, and its Huang–Rhys factor counts the phonons in its relaxation. A barrier on the curves is the least classical energy at which the two states meet, with the carrier at its band's edge. Tunnelling or a crossing off the line can make a real activation energy far lower, and a repulsive centre's field adds to it. Marcus's is (released − λ)²/4λ, for the mean relaxation energy λ, where the two are within twofold. A capture is inverted if it releases more than the final charge's relaxation energy. Light's energies are vertical ones, between the level and that band's edge. They're given where they lie in the gap and both charges keep the carrier on the defect, and don't show that it glows. A width is at half height, for a Gaussian. It takes one vibration along the line for all those in the cell, and so is narrower than they would give wherever soft and stiff ones both take part. A cross-section is for direct capture by many phonons alone, into one final structure, and is the coefficient over √(3kT/m), with the density-of-states mass. It leaves out capture through excited or hydrogen-like states, other vibrations, Auger capture and light, so a real one can be far larger. The carrier is taken to be in its band, though many oxides trap holes by themselves. A host's atom between the sites, with an empty site beside it, has sometimes just swung aside by about 1 Å, with its bonds whole. A small v is a vacancy.", "notes_with_values_in_HSE06_unless_they_name_another_method": ["In this host HSE06 traps a hole with no defect, about 0.11 eV from its band's edge. So a defect binds one only by as much as its level is deeper than that.", "Some of these results are doubtful; see the notes after them."], "band_gap_eV": {"HSE06": 5.72, "DD-r²SCAN": 6.58, "HISS": 6.58, "r²SCAN": 4.59}, "level_above_valence_band_eV": {"HSE06": 2.26, "DD-r²SCAN": 2.6, "HISS": 2.84, "r²SCAN": 1.46}, "distance_between_the_minima_u½Å": {"HSE06": 3.91, "DD-r²SCAN": 4.02, "HISS": 4.12, "r²SCAN": 3.72}, "longest_move_of_an_atom_Å": {"HSE06": 0.3, "DD-r²SCAN": 0.3, "HISS": 0.31, "r²SCAN": 0.28}, "part_of_each_relaxation_energy_from_ions_beyond_the_cell_eV": 0.28, "states": [{"charge": -1, "net_spin_μB": 0, "structure_in_HSE06": "One C lies 0.41 Å from a 4-fold site of O, with 4 Hf at 2.17 to 2.76 Å and 7 O at 2.45 to 2.80 Å. One F lies between the sites, with 3 Hf at 2.11 to 2.65 Å and 6 O at 2.27 to 2.65 Å. Those two atoms are 2.99 Å apart.", "relaxation_energy_eV": {"HSE06": 1.19, "DD-r²SCAN": 1.28, "HISS": 1.33, "r²SCAN": 1.02}, "phonon_energy_meV": {"HSE06": 24, "DD-r²SCAN": 24, "HISS": 24, "r²SCAN": 22}, "Huang_Rhys_factor": {"HSE06": 42.0, "DD-r²SCAN": 45.0, "HISS": 46.0, "r²SCAN": 36.0}}, {"charge": -2, "net_spin_μB": 1, "structure_in_HSE06": "One C lies on a 4-fold site of O, with 4 Hf at 2.15 to 2.29 Å and 4 O at 2.67 to 2.75 Å. One F lies between the sites, with 3 Hf at 2.12 to 2.62 Å and 6 O at 2.26 to 2.65 Å. Those two atoms are 3.13 Å apart.", "relaxation_energy_eV": {"HSE06": 1.51, "DD-r²SCAN": 1.48, "HISS": 1.55, "r²SCAN": 1.37}, "phonon_energy_meV": {"HSE06": 29, "DD-r²SCAN": 28, "HISS": 28, "r²SCAN": 28}, "Huang_Rhys_factor": {"HSE06": 46.0, "DD-r²SCAN": 46.0, "HISS": 49.0, "r²SCAN": 42.0}}], "electron_capture": {"reaction": "C_O–F_i(-1) + e⁻ → C_O–F_i(-2)", "centre": "repulsive", "energy_released_eV": {"HSE06": 3.46, "DD-r²SCAN": 3.98, "HISS": 3.74, "r²SCAN": 3.13}, "Marcus's_barrier_eV": {"HSE06": 0.83, "DD-r²SCAN": 1.23, "HISS": 0.92, "r²SCAN": 0.78}, "emitted_light_eV": {"HSE06": 1.95, "DD-r²SCAN": 2.5, "HISS": 2.19, "r²SCAN": 1.76}, "its_width_at_0_K_eV": {"HSE06": 0.56, "DD-r²SCAN": 0.53, "HISS": 0.54, "r²SCAN": 0.54}, "absorbed_light_that_frees_the_carrier_eV": {"HSE06": 4.65, "DD-r²SCAN": 5.25, "HISS": 5.07, "r²SCAN": 4.15}, "doubts_on_the_cross_section": "With the coupling at C_O–F_i(-1) instead, HSE06 gives under 1e-24 cm².", "direct_multiphonon_cross_section_at_300_K_cm²": {"HSE06": 1.5e-23, "DD-r²SCAN": "under 1e-24", "HISS": "under 1e-24", "r²SCAN": 1.1e-22}, "in_HSE06": {"coupling_eV_per_u½Å": 0.015, "coupling_taken_at": "C_O–F_i(-2)", "Sommerfeld_factor_at_300_K": 0.009, "coefficient_at_300_K_cm³_per_s": 1.4e-16, "cross_section_cm²": {"150 K": "under 1e-24", "450 K": 8.4e-22}, "its_activation_energy_near_300_K_eV": 0.25}}, "hole_capture": {"reaction": "C_O–F_i(-2) + h⁺ → C_O–F_i(-1)", "centre": "attractive", "energy_released_eV": {"HSE06": 2.26, "DD-r²SCAN": 2.6, "HISS": 2.84, "r²SCAN": 1.46}, "barrier_on_the_curves_eV": {"r²SCAN": 0.08}, "Marcus's_barrier_eV": {"HSE06": 0.15, "DD-r²SCAN": 0.27, "HISS": 0.34, "r²SCAN": 0.01}, "emitted_light_eV": {"HSE06": 1.07, "DD-r²SCAN": 1.33, "HISS": 1.51, "r²SCAN": 0.43}, "its_width_at_0_K_eV": {"HSE06": 0.46, "DD-r²SCAN": 0.48, "HISS": 0.48}, "absorbed_light_that_frees_the_carrier_eV": {"HSE06": 3.77, "DD-r²SCAN": 4.08, "HISS": 4.39, "r²SCAN": 2.82}, "doubts_on_the_cross_section": "With the coupling at C_O–F_i(-2) instead, HSE06 gives 1.3e-18 cm². An attractive centre often captures much faster through its hydrogen-like states. A value over 1.4e-14 cm² passes what s-wave scattering allows at 300 K, so it only shows that the capture is very fast.", "direct_multiphonon_cross_section_at_300_K_cm²": {"HSE06": 1e-16, "DD-r²SCAN": 3.6e-18, "HISS": 2.6e-19, "r²SCAN": 1.1e-13}, "its_range_among_the_hybrids_in_decades": 2.6, "in_HSE06": {"coupling_eV_per_u½Å": 0.019, "coupling_taken_at": "C_O–F_i(-1)", "Sommerfeld_factor_at_300_K": 30.0, "coefficient_at_300_K_cm³_per_s": 6.7e-10, "cross_section_cm²": {"150 K": 6.2e-17, "450 K": 2.3e-16}, "its_activation_energy_near_300_K_eV": 0.04}}, "agreement_between_methods": {"the_level_lies": {"in the gap's lower half": "HSE06, DD-r²SCAN, HISS and r²SCAN"}, "the_lower_barrier_on_the_curves_is": {"the hole's": "HSE06, DD-r²SCAN, HISS and r²SCAN"}, "the_electron's_capture_is": {"inverted": "HSE06, DD-r²SCAN, HISS and r²SCAN"}, "the_hole's_capture_is": {"inverted": "HSE06, DD-r²SCAN, HISS and r²SCAN"}, "range_of_λ_among_the_hybrids_as_percent_of_its_mean": 6}, "atoms_in_HSE06": {"orbital_that_takes_the_carrier": "By Löwdin's projections at x = 0.5 and one k-point, which can make like atoms differ, it has 57% on C1 (mostly p), 8% on Hf6 (mostly d) and 5% on O5 (mostly p), and 2% on the half of the atoms that is furthest from the defect.", "bonds_and_near_distances_that_change_most_Å_from_-1_to_-2": ["Hf6–C1 2.758 → 2.289", "Hf8–O8 2.358 → 2.193", "O9–Hf9 2.112 → 2.023", "Hf6–O10 1.996 → 2.084", "Hf2–O8 2.282 → 2.369", "Hf7–O8 2.213 → 2.132"], "columns": "atom | place at x = 0, in Å from the defect's middle | move to x = 1, in Å | moments at x = 0 and 1, in μB | Bader charges likewise", "nearest_atoms": ["C1 | -1.37 -0.60 -0.08 | -0.21 0.14 -0.16 | 0.00 0.54 | -1.19 -1.63", "F1 | 1.37 0.60 0.08 | -0.02 0.01 0.01 | 0.00 0.00 | -0.81 -0.81", "Hf1 | 2.24 0.60 -1.85 | -0.01 0.00 0.01 | 0.00 0.00 | 2.78 2.78", "Hf2 | -0.97 1.06 1.26 | -0.02 -0.04 -0.05 | 0.00 0.03 | 2.66 2.65", "Hf3 | 1.75 -1.46 0.66 | -0.01 -0.02 0.01 | 0.00 0.00 | 2.79 2.78", "Hf4 | -0.59 -2.02 -1.58 | -0.03 0.02 0.06 | 0.00 0.03 | 2.66 2.67", "O1 | 0.41 -0.42 1.86 | 0.00 -0.02 -0.01 | 0.00 0.01 | -1.32 -1.34", "Hf5 | -3.25 -1.56 0.80 | -0.01 0.03 -0.08 | 0.00 0.07 | 2.68 2.65", "O2 | 3.03 2.15 -0.50 | -0.01 0.00 0.00 | 0.00 0.00 | -1.39 -1.39", "O3 | 1.29 -1.21 -1.46 | -0.03 0.02 0.03 | 0.00 0.00 | -1.35 -1.35", "O4 | 3.51 -0.47 -0.26 | -0.01 0.00 0.00 | 0.00 0.00 | -1.40 -1.40", "O5 | 0.03 -2.56 0.39 | 0.11 -0.14 -0.03 | 0.00 0.03 | -1.30 -1.35", "O6 | 0.03 2.68 0.50 | 0.00 0.00 0.00 | 0.00 0.00 | -1.35 -1.35", "O7 | 0.54 1.70 -2.18 | 0.01 0.01 0.00 | 0.00 0.00 | -1.36 -1.36", "O8 | -2.17 1.92 -0.48 | -0.04 0.20 -0.02 | 0.00 0.04 | -1.40 -1.40", "Hf6 | -2.91 0.65 -1.99 | 0.08 -0.07 0.14 | 0.00 0.14 | 2.75 2.68", "O9 | -3.93 -0.86 -1.12 | -0.15 0.00 -0.03 | 0.00 0.01 | -1.37 -1.36", "Hf7 | -0.63 3.19 -1.43 | -0.01 0.01 -0.01 | 0.00 0.00 | 2.77 2.76", "O10 | -4.58 1.72 -2.21 | 0.03 -0.02 0.05 | 0.00 0.01 | -1.35 -1.36", "Hf8 | -3.27 3.61 0.74 | 0.02 0.00 -0.01 | 0.00 0.00 | 2.76 2.77", "Hf9 | -5.69 -1.99 -1.42 | -0.04 -0.01 0.00 | 0.00 0.00 | 2.77 2.76"]}, "curves_in_HSE06": {"columns": "x | Q in u½Å | the cell's energy in eV above its own minimum, of C_O–F_i(-1) | of C_O–F_i(-2). Brackets mark a point that the curve leaves out, as one charge's electrons are changing their state there or before it, and a dash one that wasn't obtained.", "points": ["-1.51 | -5.91 | 2.603 | –", "-1.12 | -4.39 | 1.407 | (5.118)", "-0.75 | -2.93 | 0.611 | 3.643", "-0.38 | -1.48 | 0.151 | 2.286", "0.00 | 0.00 | 0.000 | 1.231", "0.25 | 0.98 | 0.062 | 0.710", "0.50 | 1.95 | 0.241 | 0.327", "0.75 | 2.93 | 0.529 | 0.086", "1.00 | 3.91 | 0.903 | 0.000", "1.32 | 5.17 | 1.576 | 0.173", "1.59 | 6.21 | 2.380 | 0.641", "1.84 | 7.18 | 3.424 | 1.445", "2.07 | 8.10 | (4.745) | 2.656"]}, "host_crystal": {"primitive_cell_Å": ["5.1136 0.0000 -0.0068", "0.0000 5.1816 0.0000", "-0.8647 0.0000 5.2237"], "supercell_matrix": [[-1, 2, -1], [1, 2, 1], [2, -1, -1]], "nearest_image_Å": 12.4, "means_over_directions_in_r²SCAN": {"optical_permittivity": 4.55, "static_permittivity": 17.6, "mean_longitudinal_optical_phonon_meV": 83}, "masses_of_one_band_and_valley_in_HSE06": {"electron": {"density_of_states": 1.6, "harmonic_mean": 1.3}, "hole": {"density_of_states": 3.1, "harmonic_mean": 2.7}}}, "notes_on_the_results": {"notes_with_values_in_HSE06_unless_they_name_another_method": ["This C_O–F_i(-1) lies 2.13 eV above the lowest that was found at that charge, and so is metastable. The level between the two charges' lowest states is at 4.38 eV from the valence band's edge.", "At its own structure C_O–F_i(-1) has a lower electronic state than the one whose values are given: by 0.08 eV in HSE06 (net spin 0 μB), 0.24 eV in DD-r²SCAN (net spin 0 μB), 0.15 eV in HISS (net spin 0 μB) and 0.17 eV in r²SCAN (net spin 0 μB).", "At the other charge's structure C_O–F_i(-1) has a lower electronic state than the one whose values are given: by 0.67 eV in HSE06 (net spin 2 μB), 0.87 eV in DD-r²SCAN (net spin 2 μB), 0.84 eV in HISS (net spin 2 μB) and 0.63 eV in r²SCAN (net spin 2 μB).", "C_O–F_i(-2) is never the lowest charge (a negative U), by at least 0.62 eV: -1 and -3 are equal at 3.77 eV from the valence band's edge."]}, "run_times": ["HSE06 relaxation and search for lower electronic states in our DFT code, 4 runs (145 atoms): 34 to 306 s each on one H100.", "HSE06 in our DFT code: both charges' relaxations, the points of both curves, and the searches for lower electronic states (145 atoms): 598 s on one H100.", "HSE06 relaxation of the perfect supercell, and band edges in the primitive cell, in our DFT code (144 atoms): 19 s on one H200.", "HSE06 electron–phonon couplings with the band edges in our DFT code (145 atoms): 222 s on one H100.", "DD-r²SCAN in our DFT code: both charges' relaxations, the points of both curves, and the searches for lower electronic states (145 atoms): 772 s on one H100.", "DD-r²SCAN relaxation of the perfect supercell, and band edges in the primitive cell, in our DFT code (144 atoms): 26 s on one H200.", "HISS in our DFT code: both charges' relaxations, the points of both curves, and the searches for lower electronic states (145 atoms): 967 s on one H100.", "HISS relaxation of the perfect supercell, and band edges in the primitive cell, in our DFT code (144 atoms): 49 s on one H200.", "r²SCAN in our DFT code: both charges' relaxations, the points of both curves, and the searches for lower electronic states (145 atoms): 2,790 s on 32 vCPUs (Intel Xeon 6975P-C).", "r²SCAN relaxation of the perfect supercell, and band edges in the primitive cell, in our DFT code (144 atoms): 21 s on 32 vCPUs (AMD EPYC)."]}